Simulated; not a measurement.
{"material": "Bi(0001) on Ta-ended Ta₂N(10−11) (ε-Fe₂N structure)", "family": "metal films on conducting carbides and nitrides", "design": {"metal": "Bi(0001)", "substrate": "Ta2N(10-11):Ta"}, "interface": "Bi(0001) on Ta-ended Ta₂N(10−11) (ε-Fe₂N structure)", "metal_structure": "α-arsenic", "model": "A clean film on a clean face, at 0 K. It is strained to a common cell with at least six of its atoms to a layer, and never to a smaller one or a multiple of that, even where the two lattices match, so it usually meets the face at many different sites. The work of adhesion is the work to part them, or twice the metal's surface energy if that is less. The contact angle follows from it by the Young–Dupré equation.", "method": "r²SCAN+rVV10 with PAW at 450 eV, in the DFT code. The learned potential PET-MAD searched for the face's reconstruction and the film's placing, and DFT relaxed the lowest that it found, with the ceramic's lower half held and the film's outer layers rigid. There is no dipole correction. Each material's crystal and surface energy, and an insulator's band edges, were calculated once beforehand, and aren't among this design's timed runs.", "check_against_measurements": {"summary": "The work of adhesion was compared with published wetting, mostly read at second hand (Samsonov 1980, Xiao 1996, Nicholas 1998, Frage 2002, and others). Nearly all is of liquid drops, whose works were divided by 0.78, the median ratio of the liquids' measured tensions to the calculated surface energies. Only six pairs on these crystals were scored, too few for a verdict. Changes between Ag, Cu, Co and Ni on TiN were 0.89 J/m² off, against 1.68 for predicting none. The one change of substrate was 2.7 J/m² off, against a single doubtful angle for Co on ZrN, so the least change is supported only for a change of metal. On TiN and TiC, Ag, Cu, Co and Sn came out 0.5 to 1.2 J/m² too high. Pairs that reacted in the laboratory or were disputed were left out, though some are allowed here, such as Co on TiC. The angle was not scored, and the height is unchecked. Those six are all on the rock salt structure. Two that were found later, Cu on Mo₂C and Ag on Ti₂SnC, were missed by 0.1 and 0.2 J/m². The second was calculated to wet fully, so its value is just twice silver's surface energy. The other structures are unchecked, as are films of Sb, Bi and compounds.", "properties": {"work of adhesion": {"bar": "missed, with an error in a change of 1.30 J/m² where at most 0.45 was allowed, on 4 independent changes where 8 were needed", "least_change_taken_as_resolved": "1.5 J/m²"}}}, "warnings": ["This face's ending names its highest atoms, or an ionic crystal's highest cation, which needn't make up its whole outer plane.", "To fit the cell, the film is strained by over 7% in one direction, far more than a thick film would hold. The work to part is that strained film's, while the metal's surface energy, which sets the contact angle and caps the work of adhesion, is the unstrained one.", "There is no spin–orbit coupling, which weakens the bonds of metallic bismuth, and lowers the conduction edge of a compound of lead or bismuth."], "caution": "Some of these results are doubtful; see the notes after them.", "work_of_adhesion_J_per_m2": 0.62, "work_to_part_J_per_m2": 2.72, "work_to_part_before_sides_relax_J_per_m2": 3.51, "work_to_part_by_PET_MAD_J_per_m2": 2.27, "given_back_as_sides_relax_J_per_m2": {"film": 0.66, "ceramic": 0.14}, "contact_angle_degrees": 0, "metal_surface_energy_J_per_m2": 0.31, "ceramic_surface_energy_mean_of_both_faces_J_per_m2": 3.28, "first_layer_above_highest_ceramic_atom_angstrom": 1.3, "first_layer_to_nearest_ceramic_atom": {"Bi–Ta": {"least_angstrom": 2.83, "mean_angstrom": 2.91, "film_atoms": 8, "film_atoms_near_the_least": 8, "near_means_within_angstrom": 0.35}, "Bi–N": {"least_angstrom": 2.93, "mean_angstrom": 3.58, "film_atoms": 8, "film_atoms_near_the_least": 1, "near_means_within_angstrom": 0.35}}, "in_the_top_angstrom_of_a_cell_of_the_bare_face": "3 Ta", "area_angstrom2": 141.8, "film_principal_strains": [0.0881, -0.0794], "angle_as_laid_between_film_shortest_in_plane_bond_and_face_shortest_repeat_degrees": 20.0, "k_mesh": [4, 2, 1], "crystals": ["Ta₂N is indexed in P-31m, with a = 5.279 Å, c = 4.921 Å, as DFT relaxed it. It started from the Materials Project's entry mp-1079438, which PET-MAD relaxed first.", "Bi is indexed in R-3m, with a = 4.521 Å, c = 12.034 Å, as DFT relaxed it. It started from the Crystallography Open Database's entry 9009658, which PET-MAD relaxed first."], "structure_relaxed_by_PET_MAD": {"cell_angstrom": [[5.286, 4.913, 0.0], [-13.009, 14.74, 0.0], [0.0, 0.0, 31.571]], "elements": ["Ta", "Ta", "Ta", "Ta", "Ta", "Ta", "Ta", "Ta", "Ta", "Ta", "Ta", "Ta", "N", "N", "N", "N", "Ta", "Ta", "Ta", "Ta", "N", "N", "N", "N", "Ta", "Ta", "Ta", "Ta", "N", "N", "N", "N", "Ta", "Ta", "Ta", "Ta", "Ta", "Ta", "Ta", "Ta", "Ta", "Ta", "Ta", "Ta", "Ta", "Ta", "Ta", "Ta", "N", "N", "N", "N", "Ta", "Ta", "Ta", "Ta", "N", "N", "N", "N", "Ta", "Ta", "Ta", "Ta", "N", "N", "N", "N", "Ta", "Ta", "Ta", "Ta", "Ta", "Ta", "Ta", "Ta", "Ta", "Ta", "Ta", "Ta", "Ta", "Ta", "Ta", "Ta", "N", "N", "N", "N", "Ta", "Ta", "Ta", "Ta", "N", "N", "N", "N", "Ta", "Ta", "Ta", "Ta", "N", "N", "N", "N", "Ta", "Ta", "Ta", "Ta", "Bi", "Bi", "Bi", "Bi", "Bi", "Bi", "Bi", "Bi", "Bi", "Bi", "Bi", "Bi", "Bi", "Bi", "Bi", "Bi", "Bi", "Bi", "Bi", "Bi", "Bi", "Bi", "Bi", "Bi", "Bi", "Bi", "Bi", "Bi", "Bi", "Bi", "Bi", "Bi", "Bi", "Bi", "Bi", "Bi", "Bi", "Bi", "Bi", "Bi", "Bi", "Bi", "Bi", "Bi", "Bi", "Bi", "Bi", "Bi"], "positions_angstrom": [[-6.175, 12.993, 14.64], [-4.006, 8.046, 14.694], [-1.962, 3.079, 14.786], [-7.889, 17.81, 14.734], [-8.754, 12.527, 14.093], [-6.711, 7.626, 14.24], [0.564, 7.688, 14.052], [2.455, 2.748, 14.138], [-5.723, 15.708, 13.575], [-3.771, 10.835, 13.741], [-1.809, 5.886, 13.768], [0.084, 0.996, 13.713], [-8.923, 10.64, 13.34], [-1.679, 10.674, 13.344], [0.258, 5.768, 13.35], [-10.849, 15.611, 13.277], [-6.807, 10.573, 13.017], [-4.867, 5.711, 12.976], [2.363, 5.695, 12.992], [-8.73, 15.471, 13.094], [-5.336, 12.087, 12.861], [-3.35, 7.189, 12.871], [-1.425, 2.284, 12.863], [-7.254, 17.002, 12.857], [-11.097, 13.661, 12.58], [-3.863, 13.611, 12.638], [-1.923, 8.753, 12.616], [0.013, 3.842, 12.596], [-8.963, 13.515, 12.23], [-7.01, 8.59, 12.304], [0.228, 8.628, 12.222], [2.153, 3.709, 12.251], [-6.8, 13.407, 11.941], [-4.847, 8.508, 11.966], [-2.864, 3.604, 11.962], [-8.698, 18.302, 11.952], [-9.12, 11.562, 11.354], [-1.906, 11.576, 11.385], [0.017, 6.664, 11.366], [-11.059, 16.504, 11.359], [-4.829, 11.343, 10.904], [-2.875, 6.447, 10.908], [-0.94, 1.519, 10.899], [-6.774, 16.253, 10.884], [-9.113, 14.393, 10.268], [-7.178, 9.459, 10.267], [0.039, 9.47, 10.257], [1.973, 4.562, 10.252], [-6.964, 14.279, 9.996], [-5.033, 9.366, 9.996], [-3.102, 4.453, 9.996], [4.115, 4.453, 9.996], [-12.043, 14.174, 9.728], [-4.826, 14.174, 9.728], [-2.895, 9.261, 9.728], [-0.965, 4.348, 9.728], [-8.641, 10.784, 9.438], [-1.424, 10.784, 9.438], [0.506, 5.871, 9.438], [-10.572, 15.697, 9.438], [-7.18, 12.318, 9.107], [-5.249, 7.405, 9.107], [1.968, 7.405, 9.107], [-9.111, 17.231, 9.107], [-5.054, 12.238, 8.883], [-3.124, 7.325, 8.883], [-1.193, 2.412, 8.883], [-6.985, 17.151, 8.883], [-10.132, 12.102, 8.646], [-2.916, 12.102, 8.646], [-0.985, 7.188, 8.646], [0.946, 2.275, 8.646], [-5.196, 10.282, 8.083], [-3.265, 5.369, 8.083], [3.951, 5.369, 8.083], [-7.127, 15.196, 8.083], [-8.314, 9.999, 7.452], [-1.098, 9.999, 7.452], [0.833, 5.086, 7.452], [-10.245, 14.912, 7.452], [-5.262, 13.086, 6.89], [-3.331, 8.173, 6.89], [-1.4, 3.26, 6.89], [-7.192, 17.999, 6.89], [-10.344, 12.981, 6.614], [-3.127, 12.981, 6.614], [-1.196, 8.068, 6.614], [0.734, 3.155, 6.614], [-8.208, 12.971, 6.505], [-6.277, 8.058, 6.505], [0.939, 8.058, 6.505], [2.87, 3.144, 6.505], [-6.653, 14.442, 6.042], [-4.723, 9.529, 6.042], [-2.792, 4.616, 6.042], [4.425, 4.616, 6.042], [-5.164, 15.969, 5.957], [-3.233, 11.056, 5.957], [-1.303, 6.143, 5.957], [0.628, 1.229, 5.957], [-8.397, 11.155, 5.5], [-1.181, 11.155, 5.5], [0.75, 6.242, 5.5], [-10.328, 16.068, 5.5], [-6.352, 10.836, 5.64], [-4.422, 5.922, 5.64], [2.795, 5.922, 5.64], [-8.283, 15.749, 5.64], [-6.399, 15.584, 16.347], [-0.645, 15.144, 15.87], [-9.94, 19.914, 15.81], [-5.315, 18.915, 15.76], [-11.718, 24.721, 15.748], [-7.148, 21.85, 16.422], [-16.694, 28.099, 15.942], [-9.164, 27.435, 16.154], [-7.543, 18.966, 18.098], [-2.666, 17.788, 17.112], [-10.365, 22.892, 17.98], [-4.01, 21.46, 17.014], [-13.107, 27.027, 17.227], [-8.201, 24.658, 16.864], [-4.042, 15.371, 18.456], [-10.439, 30.228, 16.67], [-5.232, 17.661, 20.447], [-6.249, 13.362, 20.447], [-8.484, 21.346, 20.447], [-9.501, 17.047, 20.447], [-11.736, 25.031, 20.447], [-12.753, 20.732, 20.447], [-14.989, 28.716, 20.447], [-16.006, 24.416, 20.447], [-6.994, 16.023, 22.06], [-2.725, 16.637, 22.06], [-10.246, 19.708, 22.06], [-5.977, 20.322, 22.06], [-13.498, 23.393, 22.06], [-9.229, 24.007, 22.06], [-16.751, 27.078, 22.06], [-12.482, 27.692, 22.06], [-7.739, 18.684, 24.458], [-3.47, 19.299, 24.458], [-10.991, 22.369, 24.458], [-6.722, 22.984, 24.458], [-14.244, 26.054, 24.458], [-9.974, 26.668, 24.458], [-4.487, 15.0, 24.458], [-13.227, 30.353, 24.458], [-5.232, 17.661, 26.071], [-6.249, 13.362, 26.071], [-8.484, 21.346, 26.071], [-9.501, 17.047, 26.071], [-11.736, 25.031, 26.071], [-12.753, 20.732, 26.071], [-14.989, 28.716, 26.071], [-16.006, 24.416, 26.071]]}, "structure_relaxed_by_DFT": {"cell_angstrom": [[5.286, 4.913, 0.0], [-13.009, 14.74, 0.0], [0.0, 0.0, 31.571]], "elements": ["Ta", "Ta", "Ta", "Ta", "Ta", "Ta", "Ta", "Ta", "Ta", "Ta", "Ta", "Ta", "N", "N", "N", "N", "Ta", "Ta", "Ta", "Ta", "N", "N", "N", "N", "Ta", "Ta", "Ta", "Ta", "N", "N", "N", "N", "Ta", "Ta", "Ta", "Ta", "Ta", "Ta", "Ta", "Ta", "Ta", "Ta", "Ta", "Ta", "Ta", "Ta", "Ta", "Ta", "N", "N", "N", "N", "Ta", "Ta", "Ta", "Ta", "N", "N", "N", "N", "Ta", "Ta", "Ta", "Ta", "N", "N", "N", "N", "Ta", "Ta", "Ta", "Ta", "Ta", "Ta", "Ta", "Ta", "Ta", "Ta", "Ta", "Ta", "Ta", "Ta", "Ta", "Ta", "N", "N", "N", "N", "Ta", "Ta", "Ta", "Ta", "N", "N", "N", "N", "Ta", "Ta", "Ta", "Ta", "N", "N", "N", "N", "Ta", "Ta", "Ta", "Ta", "Bi", "Bi", "Bi", "Bi", "Bi", "Bi", "Bi", "Bi", "Bi", "Bi", "Bi", "Bi", "Bi", "Bi", "Bi", "Bi", "Bi", "Bi", "Bi", "Bi", "Bi", "Bi", "Bi", "Bi", "Bi", "Bi", "Bi", "Bi", "Bi", "Bi", "Bi", "Bi", "Bi", "Bi", "Bi", "Bi", "Bi", "Bi", "Bi", "Bi", "Bi", "Bi", "Bi", "Bi", "Bi", "Bi", "Bi", "Bi"], "positions_angstrom": [[-6.141, 13.052, 14.597], [-4.017, 8.109, 14.662], [-2.04, 3.152, 14.698], [-7.861, 17.908, 14.687], [-8.722, 12.558, 14.062], [-6.74, 7.663, 14.214], [0.528, 7.711, 14.07], [2.465, 2.774, 14.124], [-5.697, 15.698, 13.512], [-3.77, 10.85, 13.734], [-1.827, 5.938, 13.768], [0.086, 0.993, 13.698], [-8.91, 10.654, 13.327], [-1.694, 10.686, 13.329], [0.227, 5.781, 13.351], [-10.857, 15.63, 13.251], [-6.795, 10.585, 13.006], [-4.88, 5.72, 12.978], [2.332, 5.693, 12.993], [-8.736, 15.486, 13.058], [-5.315, 12.1, 12.857], [-3.359, 7.204, 12.866], [-1.444, 2.273, 12.864], [-7.246, 17.01, 12.86], [-11.084, 13.663, 12.519], [-3.842, 13.621, 12.535], [-1.924, 8.759, 12.533], [0.0, 3.849, 12.551], [-8.952, 13.52, 12.201], [-6.999, 8.603, 12.279], [0.213, 8.626, 12.22], [2.136, 3.706, 12.232], [-6.786, 13.412, 11.912], [-4.848, 8.505, 11.939], [-2.892, 3.6, 11.934], [-8.704, 18.317, 11.93], [-9.082, 11.56, 11.337], [-1.884, 11.563, 11.374], [0.041, 6.659, 11.358], [-11.052, 16.497, 11.345], [-4.812, 11.34, 10.889], [-2.865, 6.436, 10.901], [-0.943, 1.516, 10.903], [-6.77, 16.26, 10.876], [-9.118, 14.386, 10.241], [-7.177, 9.45, 10.238], [0.041, 9.469, 10.239], [1.971, 4.558, 10.24], [-6.964, 14.279, 9.996], [-5.033, 9.366, 9.996], [-3.102, 4.453, 9.996], [4.115, 4.453, 9.996], [-12.043, 14.174, 9.728], [-4.826, 14.174, 9.728], [-2.895, 9.261, 9.728], [-0.965, 4.348, 9.728], [-8.641, 10.784, 9.438], [-1.424, 10.784, 9.438], [0.506, 5.871, 9.438], [-10.572, 15.697, 9.438], [-7.18, 12.318, 9.107], [-5.249, 7.405, 9.107], [1.968, 7.405, 9.107], [-9.111, 17.231, 9.107], [-5.054, 12.238, 8.883], [-3.124, 7.325, 8.883], [-1.193, 2.412, 8.883], [-6.985, 17.151, 8.883], [-10.132, 12.102, 8.646], [-2.916, 12.102, 8.646], [-0.985, 7.188, 8.646], [0.946, 2.275, 8.646], [-5.196, 10.282, 8.083], [-3.265, 5.369, 8.083], [3.951, 5.369, 8.083], [-7.127, 15.196, 8.083], [-8.314, 9.999, 7.452], [-1.098, 9.999, 7.452], [0.833, 5.086, 7.452], [-10.245, 14.912, 7.452], [-5.262, 13.086, 6.89], [-3.331, 8.173, 6.89], [-1.4, 3.26, 6.89], [-7.192, 17.999, 6.89], [-10.344, 12.981, 6.614], [-3.127, 12.981, 6.614], [-1.196, 8.068, 6.614], [0.734, 3.155, 6.614], [-8.208, 12.971, 6.505], [-6.277, 8.058, 6.505], [0.939, 8.058, 6.505], [2.87, 3.144, 6.505], [-6.653, 14.442, 6.042], [-4.723, 9.529, 6.042], [-2.792, 4.616, 6.042], [4.425, 4.616, 6.042], [-5.164, 15.969, 5.957], [-3.233, 11.056, 5.957], [-1.303, 6.143, 5.957], [0.628, 1.229, 5.957], [-8.397, 11.155, 5.5], [-1.181, 11.155, 5.5], [0.75, 6.242, 5.5], [-10.328, 16.068, 5.5], [-6.352, 10.836, 5.64], [-4.422, 5.922, 5.64], [2.795, 5.922, 5.64], [-8.283, 15.749, 5.64], [-6.385, 15.668, 16.29], [-0.718, 15.196, 15.857], [-10.037, 19.938, 15.827], [-5.24, 18.982, 15.713], [-11.815, 24.747, 15.751], [-7.205, 21.859, 16.347], [-16.696, 28.069, 15.982], [-9.185, 27.36, 16.224], [-7.455, 19.028, 17.962], [-2.582, 17.829, 17.072], [-10.58, 22.69, 17.921], [-4.044, 21.557, 16.973], [-13.172, 27.086, 17.224], [-8.375, 24.558, 17.039], [-4.025, 15.412, 18.347], [-10.458, 30.193, 16.668], [-5.216, 17.674, 20.301], [-6.233, 13.375, 20.301], [-8.468, 21.358, 20.301], [-9.485, 17.059, 20.301], [-11.72, 25.043, 20.301], [-12.737, 20.744, 20.301], [-14.973, 28.728, 20.301], [-15.99, 24.429, 20.301], [-6.978, 16.036, 21.914], [-2.709, 16.65, 21.914], [-10.23, 19.721, 21.914], [-5.961, 20.335, 21.914], [-13.482, 23.406, 21.914], [-9.213, 24.02, 21.914], [-16.735, 27.09, 21.914], [-12.466, 27.705, 21.914], [-7.723, 18.697, 24.312], [-3.454, 19.311, 24.312], [-10.975, 22.382, 24.312], [-6.706, 22.996, 24.312], [-14.228, 26.067, 24.312], [-9.958, 26.681, 24.312], [-4.471, 15.012, 24.312], [-13.211, 30.366, 24.312], [-5.216, 17.674, 25.925], [-6.233, 13.375, 25.925], [-8.468, 21.358, 25.925], [-9.485, 17.059, 25.925], [-11.72, 25.043, 25.925], [-12.737, 20.744, 25.925], [-14.973, 28.728, 25.925], [-15.99, 24.429, 25.925]]}, "work_of_adhesion_is_capped": "The calculated work to part is larger than the metal's own work of cohesion, so the work of adhesion is the latter. The work to part is the interface's, and a margin of under about 0.1 J/m² doesn't settle which would break first.", "notes_on_the_results": {"warnings": ["The first layer's atoms have moved sideways against one another by 1.5 Å in rms, so that layer has turned or rearranged under the rest of the film, and the results are for that structure. In PET-MAD this placing takes 2.27 J/m² to part, against a median of 2.15 for all 16.", "Relaxed from where they part, the two sides would give 2.86 J/m². The work to part is less, since a side lies lower when it's relaxed as it was first made.", "In every placing that PET-MAD tried, some atom left its layer, so this interface is not abrupt."]}, "run_times": ["search of a film's placings with PET-MAD (156 atoms): 297 s on 16 vCPUs (AMD EPYC).", "r²SCAN+rVV10 relaxation of a slab, 6 runs (48 to 156 atoms): 51 to 1,189 s each on 16 vCPUs (AMD EPYC, Intel Xeon)."]}